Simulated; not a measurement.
{"formula": "K2UOs3O12", "space_group": "C2", "property": "Mössbauer parameters", "of": {"nucleus": "189Os"}, "method": {"name": "r²SCAN", "program": "dft", "known_error": "These runs use the DFT code's usual PAW data, as the ground state did."}, "notes": ["The parameters are for atoms at rest. Velocities are for the γ ray of 36.2 keV. The coupling is eQVzz, for the ground level's tabulated quadrupole moment Q of +860 mb (Stone, IAEA, INDC(NDS)-0833, 2021). A site's number counts its element's sites in the structure's order.", "The hyperfine field rests on the calculated magnetic order, leaves out its orbital and dipolar parts, which can be as large, and isn't given as a value. It has hardly been tested at this nucleus, and may be several times off.", "The isomer shift is against a source of ¹⁸⁹Ir, from the density at the nucleus by a straight line that is fitted to the measured shifts of 5 sites. So few sites, none of them in an alloy, make the known error itself unsure, and three of them are complex ions, which we calculated in salts of our own choice. We haven't compared this nucleus's calculated couplings with measured ones.", "Spin–orbit coupling is left out, which can move the gradients at and beside U and Os. In our tests it moved some heavy elements' by next to nothing, and Bi's in Bi₂Se₃ by over half.", "The gradients are those of the magnetic state, whose order, uneven filling of the orbitals or slight distortion can give a site a gradient or an asymmetry that the structure's symmetry forbids.", "The gradient at Os depends on how its open d shell is filled, which spin–orbit coupling, left out here, can change. In our tests on four salts of Fe with nearly degenerate d orbitals, the splittings were mostly 1.6 to 3 times too large.", "The remaining notes are on the crystal's structure and ground state.", "Without a U, r²SCAN can turn an insulating oxide or halide with moments into a metal.", "The magnetic orders were compared without spin–orbit coupling, which is strong on Os, and can change which is lowest.", "r²SCAN can give a metal moments that are too large, or that the real one lacks, and can choose the wrong order."], "values": {"sites": {"Os1": {"isomer_shift_mm_per_s": -0.33, "quadrupole_coupling_mm_per_s": 10.69, "Vzz_1e21_V_per_m2": 15.0, "asymmetry": 0.57, "Vzz_axis": "towards a neighbouring O", "contact_hyperfine_field_T": null}, "Os2": {"isomer_shift_mm_per_s": -0.34, "quadrupole_coupling_mm_per_s": 10.79, "Vzz_1e21_V_per_m2": 15.2, "asymmetry": 0.63, "Vzz_axis": "at 89° to its shortest bond (to O)", "contact_hyperfine_field_T": null}}, "mean_isomer_shift_mm_per_s": -0.34}, "structure": {"cell": {"a": 12.41, "b": 7.213, "c": 7.464, "beta": 123.92}, "sites": [["K", "4c", 0.1233, 0, 0.8576], ["U", "2a", 0, 0.4286, 0], ["Os", "2b", 0, 0.4225, 0.5], ["Os", "4c", 0.2497, 0.1736, 0.4998], ["O", "4c", 0.0766, 0.4159, 0.8106], ["O", "4c", 0.114, 0.2223, 0.5407], ["O", "4c", 0.1177, 0.6026, 0.5333], ["O", "4c", 0.1292, 0.2176, 0.1897], ["O", "4c", 0.1347, 0.6298, 0.1886], ["O", "4c", 0.195, 0.9216, 0.4616]], "relaxed_in": "r²SCAN", "starting_structure": "a calculated one from the Alexandria database"}, "ground_state": {"method": "r²SCAN", "program": "dft", "energy_above_hull_meV_per_atom": 23, "magnetic_order": "antiferromagnetic"}, "notes_on_the_results": {"notes": ["At Os1 the calculation gives a contact hyperfine field of size 49.1 T.", "At Os2 the calculation gives a contact hyperfine field of size 54.8 T.", "By Löwdin's projections in the DFT code, Os1's d orbitals hold 5.72 electrons, and dxy + dx²−y² − (dxz + dyz)/2 − dz² is +0.02, with z along the axis of Vzz; Os2's d orbitals hold 5.71 electrons, and dxy + dx²−y² − (dxz + dyz)/2 − dz² is −0.02, with z along the axis of Vzz. These counts move charge from anions to cations, so they compare only between sites with like neighbours, and to about 0.03 electron. A positive imbalance makes Vzz more positive, but uneven p orbitals, which aren't counted, often outweigh it.", "The remaining notes are on the crystal's structure and ground state.", "The crystal's relaxation began in space group R-3m with 18 atoms in the primitive cell, and didn't keep that symmetry."]}, "run_times": {"this_property": ["r²SCAN single point with electric field gradients (36 atoms, 200 k-points, spin-polarised): 2.2 min on 16 vCPUs (Intel Xeon).", "r²SCAN single point with electric field gradients on a coarser k-mesh as a check (36 atoms, 96 k-points, spin-polarised): 1.7 min on 16 vCPUs (Intel Xeon).", "r²SCAN single point (36 atoms, 168 k-points, spin-polarised): 4.2 min on 16 vCPUs (Intel Xeon).", "Together these used 2.2 vCPU-hours."]}}